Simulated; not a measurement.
{"formula": "Co3GaC", "space_group": "Pm-3m", "property": "vacancy", "of": {"defect": "Ga vacancy", "charge": 0}, "method": {"name": "r²SCAN supercell, relaxed in a fixed cell", "program": "dft", "known_error": "In 25 pure metals the vacancy's energy was 0.3 eV from the measured one on average and up to 1.1 eV off; no alloy or metallic compound was checked, and of magnetic compounds only two oxides, whose O vacancies were 0.3 and 0.9 eV too high."}, "notes": ["It is in a ferromagnetic supercell of 80 atoms that repeats every 10.5 Å.", "In the compound the chemical potential of Ga is at most its element's, and wherever it is lower, the vacancy costs less by as much.", "The remaining notes are on the crystal's structure and ground state.", "r²SCAN puts the magnetic metals Cr, Fe and Co too low in energy beside many of their compounds, so one that has been made can seem unstable, most of all where that element is among its competing phases.", "r²SCAN can give a metal moments that are too large, or that the real one lacks, and can choose the wrong order."], "values": {"formation_energy_with_its_atom_put_in_its_element_eV": 2.19, "the_same_with_no_atom_moved_eV": 2.54, "element_as": "α-Ga (space group Cmce)", "change_of_net_moment_muB": -0.8}, "structure": {"cell": {"a": 3.728}, "sites": [["Co", "3c", 0, 0.5, 0.5], ["Ga", "1a", 0, 0, 0], ["C", "1b", 0.5, 0.5, 0.5]], "relaxed_in": "r²SCAN", "starting_structure": "a calculated one, made by putting other elements into a structure from the Materials Project or the Crystallography Open Database and relaxing it with the learned potential PET-OMat"}, "ground_state": {"method": "r²SCAN", "program": "dft", "energy_above_hull_meV_per_atom": 101, "magnetic_order": "ferromagnetic"}, "notes_on_the_results": {"notes": ["Relaxing moves the nearest atoms: 12 Co by 0.09 Å outwards.", "A learned potential (PET-OMat) gave DFT its first guess, and found no other low minimum by pushing the atoms around this vacancy."]}, "run_times": {"this_property": ["The learned potential PET-OMat, relaxations of a supercell with a vacancy (79 atoms, 1 defect position): 2.2 min on 16 vCPUs (AMD EPYC).", "r²SCAN relaxation in a fixed cell, 2 runs (3×3×3 k-mesh, spin-polarised, 4 steps): 39 s (80 atoms) and 42 s (79 atoms) on 16 vCPUs (AMD EPYC).", "r²SCAN single point, 2 runs (5 atoms, spin-polarised): 4 s (432 k-points) and 8 s (3,456 k-points) on 4 vCPUs (AMD EPYC).", "r²SCAN single point, 2 runs (79 atoms, spin-polarised): 28 s (3×3×3 k-mesh) and 1.8 min (6×6×6 k-mesh) on 16 vCPUs (AMD EPYC).", "Together these used 94 vCPU-minutes.", "Its runs, timed or not, include those on the perfect crystal, but not any shared ones behind its element's energy."]}}